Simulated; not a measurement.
{"formula": "NaC3H2O3N3·H2O", "space_group": "P-1", "property": "band gap under pressure", "method": {"name": "r²SCAN+rVV10, from cells of slightly less and more volume with the shape and atoms relaxed, at 0 K", "program": "dft", "known_error": "In our tests of r²SCAN on nine mostly stiff crystals without moments, the gap's dE/d ln V was on average 1.0 eV from the measured one and its dE/dP 7 meV per GPa, though a soft crystal's error per GPa can be many times that."}, "notes": ["Its molecules, chains or layers are only weakly bound to one another, so the modulus, and any slope per GPa, is rough.", "The remaining notes are on the crystal's structure and ground state.", "The gap in r²SCAN+rVV10 is typically 20 to 30% too narrow, by our tests."], "caution": "Some of these results are doubtful; see the notes after them.", "structure": {"cell": {"a": 3.474, "b": 9.087, "c": 9.129, "alpha": 91.43, "beta": 100.48, "gamma": 91.43}, "sites": [["Na", "2i", 0.1708, 0.3786, 0.3697], ["C", "2i", 0.1945, 0.9934, 0.3028], ["C", "2i", 0.2491, 0.7309, 0.3431], ["C", "2i", 0.3859, 0.8227, 0.1233], ["O", "2i", 0.1244, 0.1184, 0.346], ["O", "2i", 0.2297, 0.6328, 0.4349], ["O", "2i", 0.3999, 0.5825, 0.7946], ["O", "2i", 0.492, 0.8097, 0.0009], ["N", "2i", 0.1613, 0.8726, 0.3852], ["N", "2i", 0.3094, 0.9644, 0.1712], ["N", "2i", 0.3528, 0.7078, 0.2104], ["H", "2i", 0.0749, 0.8839, 0.4869], ["H", "2i", 0.3633, 0.0515, 0.1059], ["H", "2i", 0.4831, 0.4821, 0.8189], ["H", "2i", 0.451, 0.6443, 0.8854]], "relaxed_in": "r²SCAN+rVV10", "starting_structure": "a measured one from the Crystallography Open Database"}, "values": {"gap_slope_with_pressure_meV_per_GPa": -43.6, "gap_slope_with_log_volume_eV": 1.01, "least_direct_gap_slope_with_log_volume_eV": 0.62, "hydrostatic_bulk_modulus_GPa": 23.2}, "ground_state": {"method": "r²SCAN+rVV10", "program": "dft", "energy_above_hull_meV_per_atom": 5, "band_gap_eV": 5.16, "magnetic_order": "none"}, "notes_on_the_results": {"notes": ["With 2% less and more volume (steps of 0.02 in ln V), and the shape and atoms relaxed, the pressure changes by +0.48 and −0.44 GPa, which is a bulk modulus of 23.2 GPa. Each 1% of volume changes a by 0.59%, b by 0.08% and c by 0.21%, and the angles too.", "The r²SCAN+rVV10 gap changes by −21 meV when squeezed and by +20 meV when stretched, so dE/d ln V is 1.01 eV and dE/dP is −43.6 meV per GPa.", "The least direct gap changes by −12 meV when squeezed and by +13 meV when stretched, so its dE/d ln V is 0.62 eV and its dE/dP is −26.7 meV per GPa.", "A slope of under 1 eV in the volume is within the method's error, so even its sign is unsure.", "The remaining notes are on the crystal's structure and ground state.", "Its volume ends 5% smaller than in the measured structure from which it began. The calculation leaves out thermal and zero-point expansion."]}, "run_times": {"this_property": ["r²SCAN+rVV10 relaxation in a fixed cell, 11 runs (30 atoms, 144 k-points): from 12 s (1 step) to 50 s (7 steps) on 16 vCPUs (AMD EPYC), summing to 6.8 min.", "r²SCAN+rVV10 single point with band energies, 3 runs (30 atoms, 40 k-points): from 13 s (bands at 100 k-points) to 18 s (bands at 88 k-points) on 16 vCPUs (AMD EPYC), summing to 46 s.", "Together these used 2.0 vCPU-hours."]}}